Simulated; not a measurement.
{"formula": "LaHO", "space_group": "P4/nmm", "property": "Seebeck coefficient against doping and temperature", "of": {"carriers": "electrons"}, "method": {"name": "Boltzmann equation at a constant relaxation time, on HSE06's bands with spin–orbit coupling, as our own script fitted them to its levels and r²SCAN's", "program": "The DFT code and BoltzTraP2 26.3.1", "known_error": "In our only tests with gaps over 1 eV in r²SCAN, on three oxides and TiCoSb, whose gaps reach 2.2 eV, it fell short of all 14 measured coefficients, typically by a third. Our checks add no k-points between the lines that a note describes, so a value can occasionally be off by several times what they show, above all where many bands cross near an edge, as in a supercell."}, "notes": ["Each mass is that of one parabolic band with as many electrons and the same conductivity or Seebeck coefficient.", "The values without an axis are for grains of all orientations side by side.", "While one sign of carrier conducts, the coefficient depends on how the relaxation time changes with energy, and not on its length. The second set of values has scattering in proportion to the density of states, which in doped crystals missed measurements by more, nearly always falling short, and sometimes had the wrong sign.", "Doping only moves the Fermi level in the static crystal's bands, which is crude at 10²¹ per cm³. Phonon drag and polarons are left out, and whether the crystal can be so doped or so heated isn't calculated.", "The remaining notes are on the crystal's structure and ground state.", "The gap in r²SCAN is typically 20 to 30% too narrow, by our tests."], "structure": {"origin_choice": 2, "cell": {"a": 8.074, "c": 5.713}, "sites": [["La", "2a", 0.75, 0.25, 0], ["La", "2c", 0.25, 0.25, 0.0581], ["La", "4e", 0, 0, 0.5], ["O", "8i", 0.25, 0.5139, 0.2588], ["H", "8i", 0.25, 0.0189, 0.7572]], "relaxed_in": "r²SCAN", "starting_structure": "a calculated one from the Materials Project"}, "values": {"net_doping_per_cm3": [1e+18, 1e+19, 1e+20, 1e+21], "seebeck_coefficient_microvolt_per_K": {"300 K": [-424, -232, -81, -35], "600 K": [-520, -324, -149, -74], "900 K": [-589, -392, -211, -107]}, "seebeck_coefficient_with_scattering_by_density_of_states_microvolt_per_K": {"300 K": [-374, -186, -51, 35], "600 K": [-464, -269, -97, 36], "900 K": [-516, -319, -133, 12]}, "seebeck_coefficient_by_axis_microvolt_per_K": {"a": {"300 K": [-423, -232, -80, -35], "600 K": [-519, -324, -149, -74], "900 K": [-588, -392, -210, -105]}, "c": {"300 K": [-426, -234, -83, -34], "600 K": [-522, -326, -150, -75], "900 K": [-591, -394, -212, -111]}}, "conductivity_over_relaxation_time_1e18_per_ohm_m_s": {"300 K": [0.047, 0.46, 4.3, 29], "600 K": [0.044, 0.44, 4.2, 28], "900 K": [0.04, 0.4, 3.8, 26]}, "conductivity_over_relaxation_time_by_axis_1e18_per_ohm_m_s": {"a": {"300 K": [0.05, 0.49, 4.6, 31], "600 K": [0.047, 0.46, 4.4, 29], "900 K": [0.042, 0.42, 4.0, 27]}, "c": {"300 K": [0.04, 0.4, 3.8, 25], "600 K": [0.039, 0.38, 3.7, 24], "900 K": [0.035, 0.35, 3.4, 23]}}, "fermi_level_above_the_conduction_band_bottom_eV": {"300 K": [-0.06, 0.0, 0.12, 0.42], "600 K": [-0.18, -0.06, 0.1, 0.39], "900 K": [-0.33, -0.15, 0.06, 0.36]}, "conductivity_mass_in_electron_masses": {"300 K": [0.6, 0.61, 0.65, 0.98], "600 K": [0.64, 0.64, 0.67, 1.0], "900 K": [0.7, 0.71, 0.74, 1.1]}, "seebeck_mass_in_electron_masses": {"300 K": [0.58, 0.59, 0.61, 1.2], "600 K": [0.61, 0.62, 0.65, 1.3], "900 K": [0.7, 0.7, 0.76, 1.3]}, "highest_power_factor_over_relaxation_time_1e10_W_per_m_K2_s": {"300 K": 3.5, "600 K": 15, "900 K": 30}, "doping_at_that_power_factor_per_cm3": {"300 K": 1e+21, "600 K": 1e+21, "900 K": 1e+21}, "seebeck_coefficient_at_that_power_factor_microvolt_per_K": {"300 K": -35, "600 K": -74, "900 K": -107}, "with_a_coefficient_of_at_least_100_microvolt_per_K": {"highest_power_factor_over_relaxation_time_1e10_W_per_m_K2_s": {"300 K": 3.1, "600 K": 10}, "doping_at_that_power_factor_per_cm3": {"300 K": 4e+19, "600 K": 3e+20}, "seebeck_coefficient_at_that_power_factor_microvolt_per_K": {"300 K": -128, "600 K": -100}}, "gap_of_these_bands_eV": 3.41}, "ground_state": {"method": "r²SCAN", "program": "dft", "energy_above_hull_meV_per_atom": 0, "magnetic_order": "none"}, "notes_on_the_results": {"notes": ["The bands are r²SCAN's, corrected by a fit to HSE06's own levels at 35 k-points. Near the edges the fit misses a point that is left out of it by about 3 meV, on average.", "The bands have a gap of 3.41 eV, against a gap of 2.77 eV in r²SCAN with spin–orbit coupling. HSE06 places f bands only roughly, so these results would be unreliable if the narrow f bands of La lay near a band edge, which this calculation doesn't tell.", "Within 0.3 eV of their bottom, the conduction bands have minima at Γ (one valley).", "The sums count the calculated bands' states within 1.2 eV of the band edges, with BoltzTraP2's limit on the Fermi function's argument (fd._FD_XMAX) set to 60. For the second set, our script finds the mean squared velocity at each energy in bins of 0.005 meV, on up to eight randomly shifted k-meshes.", "BoltzTraP2 interpolated the bands from 293 k-points that symmetry leaves distinct, and misses further points near the edges by about 1 meV. The crystal's lattice planes lie up to 8.1 Å apart, so each k-point near a band edge was put on a line of 20 across the zone, at right angles to those planes. As a check, the sums were repeated with lines of half as many, with other random shifts. That changes the given tables of Seebeck coefficients and conductivities by 5% or less, with a coefficient's size taken as at least 86 μV/K and at most 500.", "The highest power factor is sought among the dopings of 10¹⁷ to 10²¹ per cm³ that give the coefficient the carriers' own sign, and leave the Fermi level within 0.5 eV of the gap. At 300, 600 and 900 K it is still rising at one of those limits. At 300 and 600 K its coefficient is under 100 μV/K in size, so the carriers' own conduction of heat would leave a poor thermoelectric."]}, "run_times": {"this_property": ["r²SCAN+SOC single point with band energies, 3 runs (24 atoms, 24 k-points): from 18 s (bands at 24 k-points) to 95 s (bands at 72 k-points) on 16 vCPUs, summing to 2.2 min.", "Gaussian-process model of a hybrid's correction to the bands, 3 runs: 1 s each on 4 vCPUs (AMD EPYC), summing to 3 s.", "HSE06+SOC single point with band energies, 2 runs (24 atoms, 8 k-points, light settings): 4.4 min (bands at 12 k-points) and 4.7 min (bands at 18 k-points) on 16 vCPUs (Intel Xeon).", "r²SCAN+SOC single point with band energies, 3 runs (24 atoms, 24 k-points): from 74 s (bands at 80 k-points) to 2.7 min (bands at 79 k-points) on 16 vCPUs (Intel Xeon), summing to 6.5 min.", "BoltzTraP2, band interpolation and Boltzmann transport, 2 runs (24 atoms, 9 bands): 13 s (138 irreducible k-points) and 14 s (293 irreducible k-points) on 4 vCPUs (AMD EPYC).", "BoltzTraP2, band interpolation and search for valleys (24 atoms, 9 bands, 60 irreducible k-points): 2 s on 4 vCPUs (AMD EPYC).", "Together these used 4.8 vCPU-hours."]}}